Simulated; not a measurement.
{"material": "amorphous Ge₂₅Ga₁₂Se₆₃", "nominal_atomic_percent": {"Ga": 12.0, "Ge": 25.0, "Se": 63.0}, "how_its_cells_were_made": "A learned potential (a NEP) cooled 6 melts of about 100 atoms (starting temperature 1200 K) at 0.7 K/ps, under 0.3 GPa, and another, PET-MAD, annealed them. VASP, in r²SCAN+rVV10 without spin, then relaxed each glass's atoms and volume at 0 K. The melts were cooled under a load, which was chosen to bring six trial glasses near their measured densities. So fast a quench leaves more disorder than a real glass has, and the composition may really crystallise or unmix.", "cell": "Number 2 of 6. One cell's values scatter about the glass's.", "atoms_in_the_cell": {"Ga": 12, "Ge": 25, "Se": 63}, "structure": {"method": "A learned potential's quench, last relaxed in r²SCAN+rVV10 by our DFT code.", "cubic_cell_side_angstrom": 14.097, "positions_angstrom": {"Ga": [[2.59, 0.64, 3.49], [10.31, 6.98, 13.39], [8.56, 7.74, 2.07], [13.72, 3.89, 8.99], [7.52, 11.43, 1.79], [1.61, 2.52, 0.37], [3.88, 11.2, 10.2], [11.65, 13.12, 11.27], [6.81, 11.88, 12.43], [12.25, 7.13, 1.66], [0.43, 1.67, 6.05], [5.94, 3.11, 7.61]], "Ge": [[10.24, 0.75, 0.23], [0.51, 11.4, 11.93], [2.19, 6.87, 9.61], [8.67, 13.14, 9.82], [13.46, 9.58, 4.26], [4.36, 8.12, 7.26], [12.5, 10.68, 0.74], [3.75, 3.17, 5.51], [3.45, 5.81, 0.53], [6.98, 8.88, 5.01], [12.05, 9.08, 7.46], [5.02, 8.0, 2.02], [7.56, 4.72, 10.54], [11.5, 2.53, 6.99], [10.15, 11.41, 5.36], [10.06, 4.25, 2.0], [5.63, 13.01, 1.74], [8.94, 1.3, 12.2], [8.06, 0.29, 6.5], [1.79, 4.57, 11.74], [11.08, 5.64, 9.03], [1.39, 9.84, 7.3], [3.14, 13.53, 12.9], [7.99, 1.18, 2.95], [13.96, 3.47, 3.37]], "Se": [[9.17, 7.72, 11.45], [7.96, 11.08, 4.27], [12.45, 4.96, 7.13], [1.39, 3.87, 5.58], [14.03, 8.73, 2.1], [8.58, 3.37, 3.63], [8.74, 3.63, 12.33], [1.65, 13.88, 5.5], [9.9, 10.04, 7.24], [11.45, 5.6, 3.36], [4.43, 7.46, 9.67], [4.19, 1.54, 7.17], [1.55, 10.11, 4.94], [0.57, 1.26, 2.14], [8.28, 2.43, 7.39], [13.89, 13.09, 10.43], [2.17, 9.88, 11.23], [9.85, 13.89, 2.4], [8.76, 5.47, 8.57], [10.02, 11.43, 10.67], [6.77, 8.74, 7.32], [7.03, 0.08, 11.35], [5.21, 5.65, 2.14], [12.48, 7.83, 5.47], [12.48, 6.1, 13.65], [8.73, 11.67, 13.83], [4.06, 4.82, 12.55], [12.46, 1.92, 4.74], [10.3, 0.87, 10.15], [13.48, 10.86, 8.08], [12.13, 11.57, 4.07], [1.47, 4.82, 1.24], [6.48, 1.11, 1.11], [8.63, 5.75, 0.68], [2.04, 4.36, 9.29], [0.45, 2.74, 12.34], [3.25, 8.2, 0.48], [3.7, 1.54, 13.71], [13.58, 1.59, 8.29], [12.04, 4.26, 10.67], [1.25, 12.52, 13.92], [6.58, 0.36, 4.65], [3.53, 10.76, 7.75], [4.81, 11.93, 13.79], [7.26, 12.69, 7.97], [4.08, 2.5, 3.31], [0.93, 6.79, 11.64], [6.88, 9.07, 0.95], [10.28, 13.74, 5.88], [7.07, 6.74, 11.75], [3.66, 12.66, 2.95], [8.45, 7.2, 4.34], [12.85, 9.91, 12.55], [11.35, 2.86, 0.61], [6.2, 10.55, 10.58], [5.22, 4.91, 6.13], [11.92, 7.84, 9.46], [1.13, 7.46, 7.59], [5.68, 3.5, 9.97], [3.43, 13.55, 10.58], [12.15, 13.76, 13.54], [10.53, 8.84, 1.07], [4.79, 9.11, 4.1]]}}, "density": {"method": "The volume that VASP's r²SCAN+rVV10 gave after the learned potential's quench.", "known_error": "It was about 4% under the measured density in 32 chalcogenide glasses and films.", "g_per_cm3": 4.52}, "thermal_conductivity": {"method": "Calculated by the harmonic theory of Allen and Feldman, in r²SCAN+rVV10 without spin, by our plane-wave PAW DFT code. That relaxed the cell's atoms again at its volume, to 0.003 eV/Å, and found its force constants by perturbation theory, at 420 eV and Γ. They were interpolated to 4×4×4 wavevectors, with the long-ranged forces of the Born charges. A mode's diffusivity sums its couplings to the others by the heat flux, and we gave that sum's delta function a Gaussian's standard deviation of 0.43 meV, which is four spacings of the lower half of the modes. The modes have Bose–Einstein statistics, and the structure is frozen at every temperature. Anharmonicity, the long free paths of sound waves, any electrons' heat and a film's interfaces are left out.", "known_error": "It usually reads low, and it failed its check on changes. For about 35 chalcogenide glasses and films at room temperature, it gave a median of about 0.75 of the measured value, and 0.6 to 1.15 for eight in ten. Most bulk selenides read about 0.7, as did Ge₂Sb₂Te₅, the best-measured film, while one laboratory's films and two Te-rich glasses mostly read high. It followed the changes among bulk Ge–Ga–Se glasses, but among like tellurides it did worse than assuming none. Other temperatures are unchecked, and many such glasses soften or crystallise below 600 K.", "at_300_k_w_per_m_k": 0.189, "along_x_y_and_z_at_300_k_w_per_m_k": [0.189, 0.164, 0.214], "by_temperature_w_per_m_k": {"100 K": 0.165, "150 K": 0.179, "200 K": 0.185, "250 K": 0.188, "300 K": 0.189, "400 K": 0.191, "500 K": 0.192, "600 K": 0.193}}, "dielectric_response": {"method": "Perturbation theory in r²SCAN+rVV10 by our DFT code, on one shifted k-point, with the ions' part from the harmonic modes at Γ. One soft mode can dominate that part in a cell.", "known_error": "These weren't checked against measurements, and defect levels in a quenched cell's gap can inflate them. In 99 chalcogenide cells the electronic constant was a median 6% above that of a method in VASP, and the static one 9%.", "electronic_dielectric_constant": 7.21, "static_dielectric_constant": 11.1, "mean_born_charges_e": {"Ga": 2.38, "Ge": 2.49, "Se": -1.44}}, "run_times": ["r²SCAN+rVV10 relaxation, perturbation theory with a field and Allen–Feldman sums in our DFT code (100 atoms): 3,132 s on 16 vCPUs (AMD EPYC)."]}